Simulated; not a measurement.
{"formula": "BiCd2O2(AsO4)", "space_group": "Cmc2_1", "property": "electric field gradients and quadrupole couplings", "method": {"name": "r²SCAN", "program": "dft", "known_error": "In our tests on 74 crystals, 83 quadrupole couplings of various elements lay typically 10% from the measured ones, and within 25% four times in five, though small ones can be far off."}, "notes": ["The gradients are for atoms at rest. Vzz is the tensor's principal value of largest size. A coupling is the size of eQVzz/h, for the isotope's tabulated quadrupole moment Q (Stone, IAEA, INDC(NDS)-0833, 2021, and for Bi arXiv:2503.19488). A site's number counts its element's sites in the structure's order. The gradients are calculated with harder PAW data than usual, which can change the gradients at elements other than Bi by about a tenth.", "Spin–orbit coupling is left out, which can move the gradients at and beside Bi. In our tests it moved some heavy elements' by next to nothing, and Bi's in Bi₂Se₃ by over half."], "caution": "Some of these results are doubtful; see the notes after them.", "structure": {"cell": {"a": 8.658, "b": 11.981, "c": 5.462}, "sites": [["Bi", "4a", 0, 0.0943, 0], ["Cd", "8b", 0.1961, 0.3961, 0.0049], ["As", "4a", 0, 0.3172, 0.5444], ["O", "4a", 0, 0.3212, 0.2327], ["O", "4a", 0, 0.444, 0.6856], ["O", "8b", 0.1544, 0.0021, 0.2596], ["O", "8b", 0.1609, 0.2537, 0.6526]], "relaxed_in": "r²SCAN", "starting_structure": "a calculated one from the Materials Project"}, "values": {"sites": {"Bi": {"Vzz_1e21_V_per_m2": -34.2, "asymmetry": 0.26, "Vzz_axis": "at 50° to its shortest bond (to O)", "isotope": "209Bi", "quadrupole_coupling_size_MHz": 349, "highest_NQR_line_MHz": 57.8}, "Cd": {"Vzz_1e21_V_per_m2": -8.18, "asymmetry": 0.91}, "As": {"Vzz_1e21_V_per_m2": -1.6, "asymmetry": 0.96, "isotope": "75As", "quadrupole_coupling_size_MHz": 12.0, "highest_NQR_line_MHz": 6.88}, "O1": {"Vzz_1e21_V_per_m2": 12.7, "asymmetry": 0.29, "isotope": "17O", "quadrupole_coupling_size_MHz": 7.84, "highest_NQR_line_MHz": 2.31}, "O2": {"Vzz_1e21_V_per_m2": 10.7, "asymmetry": 0.22, "isotope": "17O", "quadrupole_coupling_size_MHz": 6.63, "highest_NQR_line_MHz": 1.97}, "O3": {"Vzz_1e21_V_per_m2": -2.47, "asymmetry": 0.88, "isotope": "17O", "quadrupole_coupling_size_MHz": 1.53, "highest_NQR_line_MHz": 0.412}, "O4": {"Vzz_1e21_V_per_m2": 11.8, "asymmetry": 0.33, "isotope": "17O", "quadrupole_coupling_size_MHz": 7.31, "highest_NQR_line_MHz": 2.15}}}, "ground_state": {"method": "r²SCAN", "program": "dft", "energy_above_hull_meV_per_atom": 0, "magnetic_order": "none"}, "notes_on_the_results": {"notes": ["By Löwdin's projections, Bi's p orbital along the axis of Vzz holds 0.68 electrons, and the two across it 0.52 each on average. These counts move charge from anions to cations, so they compare only between sites with like neighbours, and to about 0.03 electron. In our tests an imbalance of under 0.2 electron followed the gradient poorly.", "Where the asymmetry is near 1, Vzz's sign and axis say little.", "The remaining notes are on the crystal's structure and ground state.", "Without spin–orbit coupling, a wide gap in r²SCAN of an oxide of Bi is typically within about 10% of the measured edge of absorption."]}, "run_times": {"this_property": ["r²SCAN single point with electric field gradients (20 atoms, 175 k-points, 800 eV cutoff): 37 s on 16 vCPUs (AMD EPYC).", "r²SCAN single point (20 atoms, 175 k-points): 18 s on 16 vCPUs (AMD EPYC).", "Together these used 15 vCPU-minutes."]}}